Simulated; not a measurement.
{"formula": "Sc4Ni2RhIn", "space_group": "R-3m", "property": "plasma frequency and Fermi velocity", "method": {"name": "r²SCAN", "program": "The DFT code and BoltzTraP2 26.3.1", "known_error": "In our tests on 28 metals, its plasma frequencies missed the measured ones by 13% in the median and were mostly too high, most of all in the magnets Fe and FeSn, at 1.7 and 2.6 times the measured."}, "notes": ["BoltzTraP2 interpolated the bands from 396 irreducible k-points. The sums over the Fermi surface are at 300 K, without spin–orbit coupling. The plasma frequency is Drude's, unscreened. All electrons are taken to have one mean free path λ, which isn't calculated. Correlations that make electrons heavier are left out.", "These are the figures of the magnetic order that is given, and can change much with that order."], "caution": "The crystal's structure or ground state is in some doubt; see the notes after the results.", "values": {"plasma_frequency_eV": 2.14, "rms_fermi_velocity_1e5_m_per_s": 3.26, "resistivity_times_mean_free_path_1e-16_ohm_m2": 39.0, "lowest_plasma_frequency_eV": 2.06, "highest_plasma_frequency_eV": 2.29, "resistivity_times_mean_free_path_along_best_axis_1e-16_ohm_m2": 35.0, "resistivity_times_mean_free_path_along_worst_axis_1e-16_ohm_m2": 41.4}, "structure": {"cell": {"a": 4.631, "c": 22.764}, "sites": [["Sc", "6c", 0, 0, 0.1165], ["Sc", "6c", 0, 0, 0.369], ["Ni", "6c", 0, 0, 0.2471], ["Rh", "3a", 0, 0, 0], ["In", "3b", 0, 0, 0.5]], "relaxed_in": "r²SCAN", "starting_structure": "a calculated one from the Alexandria database"}, "ground_state": {"method": "r²SCAN", "program": "dft", "energy_above_hull_meV_per_atom": 75, "magnetic_order": "antiferromagnetic"}, "notes_on_the_results": {"notes": ["The plasma frequency is 2.06 eV in the ab plane and 2.29 along c, with a root mean square of 2.14. On their own k-mesh, these sums have 0.29 states per eV and atom at the Fermi level.", "The resistivity times λ is 41.4 × 10⁻¹⁶ Ω m² in the ab plane and 35.0 along c, with a harmonic mean of 39.0.", "The remaining notes are on the crystal's structure and ground state.", "Only some starts reach its moments, and DFT often gives such a metal moments that the real one lacks, so this one's may not be real."]}, "run_times": {"this_property": ["r²SCAN single point with band energies, 5 runs (8 atoms, 784 k-points, spin-polarised): from 23 s (bands at 58 k-points) to 54 s (bands at 396 k-points) on 16 vCPUs (AMD EPYC), summing to 3.5 min.", "BoltzTraP2, band interpolation and Boltzmann transport, 3 runs (8 atoms): from 4 s (10 bands, 58 irreducible k-points) to 5 s (12 bands, 396 irreducible k-points) on 4 vCPUs (AMD EPYC), summing to 14 s.", "Together these used 57 vCPU-minutes."]}}